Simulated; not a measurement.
{"material": "amorphous Sc₀.₆Ti₀.₄O₁.₇ on SiGe", "family": "amorphous insulators on silicon, germanium and other cubic channels", "design": {"channel": "SiGe", "host": "Sc", "guest": "Ti", "share": 0.4, "nitrogen": 0}, "what": "one periodic stack of amorphous Sc₀.₆Ti₀.₄O₁.₇ and SiGe(001), with two interfaces", "formula": "Sc28Ti19Ge44O96Si44", "method": "A stack is periodic, with two abrupt interfaces on SiGe(001), and has no native oxide, interlayer, hydrogen or fixed charge. The insulator has just enough extra anions to take the electrons of the faces' cut bonds. The channel is an unstrained, ordered cell of eight atoms, and not a random alloy. The insulator was melted and quenched between the faces by the learned potential PET-MAD, with every mass set to 25 u, under restraints that keep the channel whole, its back bonds free of anions, the anions apart and the film unpolarised. Then r²SCAN relaxed it for up to about eight steps at one k-point, with the channel's inner planes held, and lined up the two sides by the potentials at their atoms. The insulator's edges are medians over 6 cells of the glass alone, which PET-MAD quenched and r²SCAN relaxed. They are from PBE0 with 1/ε∞ of exact exchange, in one snapshot of PET-MAD's zero-point and 300 K vibrations. The channel's edges are HSE06's at r²SCAN's lattice, with the valence edge raised as spin–orbit coupling raises r²SCAN's. The code is our DFT code, but for the channel's lattice and spin–orbit shift and the glass's ε∞, which are VASP's.", "check_against_measurements": {"summary": "This method failed its check, against internal photoemission from one group on 12 channels and photoemission from seven groups on silicon. Between channels, a change in the insulator's conduction edge over the channel's valence edge was 0.68 eV off (root mean square), where 0.5 was allowed and predicting no change gives 0.70. A change of insulator was 0.69 eV off for electrons, against 0.64, and 0.87 for holes, against 0.92. Without silica, both were about twice as far off as predicting no change. Against internal photoemission, the conduction edges of insulators other than silica lay 0.5 eV too low on silicon, on average, and 0.5 eV too high on germanium. Barriers for holes were 0.7 eV too high on average, and Al₂O₃'s and HfO₂'s on silicon 0.9 to 2.3 eV too high. Nine of the alloy channels weren't compared, SiGe among them. The channel's gap, which the barrier for electrons subtracts, is unchecked, as are the density, the permittivity and the bonds.", "properties": {}}, "caveats": ["The potential feels no long-range field, and it sets where the ions near the interface end up, and so the interface's dipole. Melting eight pairs again in r²SCAN moved their mean barriers by up to 0.7 eV, and the standard errors leave that out.", "A stack has a gap if r²SCAN gives it over 0.3 eV at its one k-point. The others are averaged in, and the mean is unsound if they are the majority.", "By our own rule, a cell is partly crystallised if its cations' strongest Bragg peak is over half a perfect crystal's. Glassy ones have 0.15 to 0.4 of it, and some lie between.", "The hybrid's gaps of these glasses can miss those of real films by about 2 eV either way. Silica's is 9.9 eV against a measured 8.9 (Afanas'ev and Stesmans, 2000)."], "this_stack": {"electron_barrier_ev": 1.691, "hole_barrier_ev": 2.661, "r2scan_gap_at_one_k_point_ev": 1.097}, "mean_of_all_stacks": {"electron_barrier_ev": 1.162, "hole_barrier_ev": 3.19, "percent_with_a_gap": 60.0}, "partly_crystallised": false, "strongest_bragg_peak_of_the_cations": 0.215, "mean_atom_of_the_channel_faces": {"bonds_to_insulator_anions": 2.0, "bonds_to_insulator_cations": 0.0, "bonds_along_the_face": 0.0, "share_with_under_four_bonds": 0.0}, "largest_force_left_ev_angstrom": 0.094, "quench_ps": 14.7, "structure_from_learned_potential": {"lattice_angstrom": [[11.106, 0.0, 0.0], [0.0, 11.106, 0.0], [0.0, 0.0, 31.008]], "sites_fractional": [["Si", 0.0413, 0.015, 0.4525], ["Ge", 0.2432, 0.2285, 0.4455], ["Si", 0.9908, 0.4917, 0.4464], ["Ge", 0.2715, 0.7726, 0.4535], ["Si", 0.4872, 0.9793, 0.4518], ["Ge", 0.792, 0.2761, 0.4442], ["Si", 0.532, 0.5251, 0.4527], ["Ge", 0.7444, 0.7299, 0.4406], ["Si", 0.1268, 0.3771, 0.4043], ["Ge", 0.3876, 0.1156, 0.4029], ["Si", 0.1293, 0.875, 0.4043], ["Ge", 0.3884, 0.6277, 0.4075], ["Si", 0.6265, 0.3795, 0.4061], ["Ge", 0.8978, 0.1193, 0.4048], ["Si", 0.621, 0.8779, 0.4041], ["Ge", 0.8812, 0.6132, 0.3971], ["Si", 0.0086, 0.2519, 0.3584], ["Ge", 0.2492, 0.0006, 0.3581], ["Si", 0.0059, 0.7511, 0.3587], ["Ge", 0.253, 0.5051, 0.3611], ["Si", 0.5062, 0.2509, 0.3603], ["Ge", 0.7514, 0.0039, 0.3607], ["Si", 0.5044, 0.7518, 0.3589], ["Ge", 0.7428, 0.4967, 0.3562], ["Si", 0.1223, 0.125, 0.3134], ["Ge", 0.3778, 0.375, 0.3134], ["Si", 0.1223, 0.625, 0.3134], ["Ge", 0.3778, 0.875, 0.3134], ["Si", 0.6223, 0.125, 0.3134], ["Ge", 0.8778, 0.375, 0.3134], ["Si", 0.6223, 0.625, 0.3134], ["Ge", 0.8778, 0.875, 0.3134], ["Si", 0.0027, 0.0, 0.2686], ["Ge", 0.2472, 0.25, 0.2686], ["Si", 0.0027, 0.5, 0.2686], ["Ge", 0.2472, 0.75, 0.2686], ["Si", 0.5027, 0.0, 0.2686], ["Ge", 0.7472, 0.25, 0.2686], ["Si", 0.5027, 0.5, 0.2686], ["Ge", 0.7472, 0.75, 0.2686], ["Si", 0.1223, 0.375, 0.2239], ["Ge", 0.3778, 0.125, 0.2239], ["Si", 0.1223, 0.875, 0.2239], ["Ge", 0.3778, 0.625, 0.2239], ["Si", 0.6223, 0.375, 0.2239], ["Ge", 0.8778, 0.125, 0.2239], ["Si", 0.6223, 0.875, 0.2239], ["Ge", 0.8778, 0.625, 0.2239], ["Si", 0.0027, 0.25, 0.1791], ["Ge", 0.2472, 0.0, 0.1791], ["Si", 0.0027, 0.75, 0.1791], ["Ge", 0.2472, 0.5, 0.1791], ["Si", 0.5027, 0.25, 0.1791], ["Ge", 0.7472, 0.0, 0.1791], ["Si", 0.5027, 0.75, 0.1791], ["Ge", 0.7472, 0.5, 0.1791], ["Si", 0.1223, 0.125, 0.1343], ["Ge", 0.3778, 0.375, 0.1343], ["Si", 0.1223, 0.625, 0.1343], ["Ge", 0.3778, 0.875, 0.1343], ["Si", 0.6223, 0.125, 0.1343], ["Ge", 0.8778, 0.375, 0.1343], ["Si", 0.6223, 0.625, 0.1343], ["Ge", 0.8778, 0.875, 0.1343], ["Si", 0.0036, 0.0027, 0.0886], ["Ge", 0.2401, 0.2547, 0.0879], ["Si", 0.0083, 0.5004, 0.0889], ["Ge", 0.2424, 0.7503, 0.0889], ["Si", 0.5005, 0.007, 0.0868], ["Ge", 0.7478, 0.2474, 0.088], ["Si", 0.5027, 0.5046, 0.089], ["Ge", 0.7399, 0.7537, 0.0883], ["Si", 0.124, 0.3824, 0.0388], ["Ge", 0.3737, 0.1396, 0.0426], ["Si", 0.1155, 0.8726, 0.0428], ["Ge", 0.3801, 0.6347, 0.0448], ["Si", 0.6235, 0.3793, 0.0446], ["Ge", 0.889, 0.1325, 0.0423], ["Si", 0.6154, 0.8785, 0.04], ["Ge", 0.884, 0.6314, 0.049], ["Si", 0.9767, 0.2858, 0.994], ["Ge", 0.2578, 0.9892, 0.0012], ["Si", 0.9753, 0.7617, 0.9982], ["Ge", 0.2745, 0.5011, 0.994], ["Si", 0.4825, 0.2838, 0.9988], ["Ge", 0.7768, 0.9815, 0.0005], ["Si", 0.4651, 0.7796, 0.9956], ["Ge", 0.7727, 0.4958, 0.0038], ["O", 0.6924, 0.9236, 0.7222], ["Sc", 0.8217, 0.8026, 0.7093], ["Ti", 0.7077, 0.888, 0.6042], ["Ti", 0.3005, 0.1946, 0.6197], ["O", 0.5176, 0.5841, 0.8814], ["O", 0.9884, 0.257, 0.8114], ["O", 0.8946, 0.2275, 0.6623], ["Sc", 0.5762, 0.02, 0.6804], ["Sc", 0.8504, 0.1196, 0.6114], ["O", 0.8363, 0.8001, 0.632], ["O", 0.6071, 0.9804, 0.7961], ["O", 0.2129, 0.2406, 0.7764], ["O", 0.9133, 0.6456, 0.5563], ["O", 0.3063, 0.3325, 0.5811], ["Sc", 0.831, 0.7166, 0.9153], ["Ti", 0.1955, 0.6589, 0.6614], ["Sc", 0.6513, 0.1336, 0.5341], ["O", 0.9782, 0.0187, 0.8951], ["O", 0.0329, 0.23, 0.9506], ["Sc", 0.2446, 0.3624, 0.7168], ["O", 0.4538, 0.1373, 0.7179], ["O", 0.5323, 0.2743, 0.5488], ["Ti", 0.0965, 0.1128, 0.915], ["O", 0.9697, 0.1725, 0.5597], ["O", 0.183, 0.2346, 0.6577], ["O", 0.6161, 0.6684, 0.6729], ["O", 0.8226, 0.7554, 0.4894], ["O", 0.0514, 0.3609, 0.7189], ["Ti", 0.3108, 0.2096, 0.832], ["Sc", 0.1205, 0.64, 0.9029], ["O", 0.619, 0.0295, 0.8829], ["Ti", 0.7642, 0.007, 0.7739], ["O", 0.1638, 0.0236, 0.7279], ["Sc", 0.3361, 0.0099, 0.7413], ["O", 0.8012, 0.4054, 0.8354], ["Ti", 0.0019, 0.8393, 0.6322], ["Sc", 0.5474, 0.527, 0.9397], ["O", 0.4109, 0.6346, 0.7513], ["O", 0.6239, 0.4105, 0.6666], ["O", 0.1359, 0.1208, 0.4675], ["O", 0.429, 0.3696, 0.7427], ["O", 0.7432, 0.997, 0.5623], ["O", 0.3089, 0.3726, 0.8345], ["O", 0.9813, 0.4151, 0.5897], ["Sc", 0.9193, 0.5562, 0.8387], ["O", 0.2063, 0.7509, 0.5058], ["O", 0.9914, 0.8514, 0.6911], ["Sc", 0.0741, 0.0283, 0.5591], ["O", 0.9059, 0.3845, 0.4692], ["O", 0.2261, 0.4952, 0.7651], ["O", 0.0716, 0.829, 0.567], ["Ti", 0.9254, 0.5591, 0.6077], ["Ti", 0.5069, 0.0116, 0.8392], ["Sc", 0.6447, 0.3997, 0.5914], ["Sc", 0.5971, 0.2093, 0.9017], ["O", 0.1989, 0.486, 0.6657], ["O", 0.3235, 0.6397, 0.8281], ["Ti", 0.6535, 0.4904, 0.8552], ["O", 0.8744, 0.3844, 0.9814], ["O", 0.8814, 0.8605, 0.7714], ["Sc", 0.0328, 0.3406, 0.6525], ["O", 0.1727, 0.704, 0.7156], ["O", 0.0086, 0.9454, 0.4967], ["O", 0.6594, 0.1894, 0.6951], ["Sc", 0.4669, 0.7301, 0.7049], ["O", 0.616, 0.3901, 0.9027], ["O", 0.6524, 0.7469, 0.5692], ["O", 0.3682, 0.883, 0.9833], ["O", 0.0382, 0.6607, 0.6346], ["O", 0.64, 0.6195, 0.4684], ["O", 0.8992, 0.0928, 0.738], ["Ti", 0.4051, 0.3565, 0.5318], ["O", 0.4947, 0.5115, 0.5871], ["O", 0.1916, 0.0309, 0.9519], ["O", 0.376, 0.6517, 0.6547], ["O", 0.4154, 0.9056, 0.6931], ["O", 0.3923, 0.3281, 0.6614], ["O", 0.8402, 0.0307, 0.8271], ["Sc", 0.7435, 0.6319, 0.5336], ["O", 0.3159, 0.2749, 0.4935], ["O", 0.7606, 0.0513, 0.9504], ["O", 0.0725, 0.495, 0.8632], ["O", 0.3842, 0.8843, 0.4668], ["Sc", 0.1259, 0.3996, 0.8096], ["O", 0.4151, 0.4082, 0.9781], ["O", 0.3484, 0.0477, 0.8072], ["Ti", 0.5084, 0.288, 0.702], ["O", 0.8172, 0.6215, 0.7198], ["O", 0.9886, 0.9961, 0.6153], ["O", 0.4612, 0.4777, 0.4945], ["Sc", 0.8749, 0.3212, 0.5406], ["O", 0.5852, 0.4768, 0.8048], ["Sc", 0.0659, 0.1277, 0.7701], ["Sc", 0.949, 0.8762, 0.8349], ["Sc", 0.3444, 0.4751, 0.6228], ["Sc", 0.245, 0.8871, 0.8304], ["O", 0.2472, 0.5661, 0.9437], ["Sc", 0.0928, 0.8633, 0.7465], ["Ti", 0.8078, 0.2192, 0.7151], ["O", 0.2908, 0.8439, 0.7686], ["O", 0.2375, 0.5994, 0.587], ["Ti", 0.2295, 0.7485, 0.569], ["O", 0.7294, 0.0156, 0.6432], ["O", 0.7662, 0.2176, 0.4961], ["O", 0.9107, 0.4844, 0.666], ["O", 0.9875, 0.5188, 0.7816], ["O", 0.5367, 0.2037, 0.9613], ["O", 0.9681, 0.713, 0.8713], ["O", 0.551, 0.8767, 0.6284], ["Sc", 0.0017, 0.7502, 0.5114], ["O", 0.1977, 0.1632, 0.871], ["O", 0.718, 0.5815, 0.9589], ["Ti", 0.7931, 0.0267, 0.8927], ["O", 0.112, 0.7478, 0.8003], ["O", 0.4309, 0.0974, 0.6335], ["O", 0.7976, 0.8643, 0.8838], ["O", 0.7755, 0.1997, 0.8794], ["O", 0.382, 0.8041, 0.5764], ["O", 0.4893, 0.7071, 0.9512], ["O", 0.5544, 0.0481, 0.4896], ["O", 0.7367, 0.1873, 0.779], ["Ti", 0.9277, 0.4788, 0.7291], ["Sc", 0.5156, 0.6937, 0.606], ["O", 0.0386, 0.5924, 0.4784], ["O", 0.4258, 0.8744, 0.8569], ["Ti", 0.7217, 0.5388, 0.674], ["O", 0.8021, 0.3792, 0.7334], ["O", 0.4664, 0.1834, 0.8558], ["O", 0.7609, 0.6133, 0.8682], ["O", 0.7473, 0.2479, 0.5824], ["O", 0.7405, 0.4531, 0.5395], ["Ti", 0.8282, 0.2445, 0.8248], ["Sc", 0.4128, 0.4881, 0.7953], ["Ti", 0.2471, 0.6685, 0.7763], ["O", 0.864, 0.8489, 0.981], ["Sc", 0.3941, 0.719, 0.886], ["O", 0.204, 0.8183, 0.6324], ["O", 0.2208, 0.7797, 0.8864], ["O", 0.0028, 0.6854, 0.9547], ["Sc", 0.3616, 0.9292, 0.6261], ["O", 0.0883, 0.9767, 0.8082], ["O", 0.7511, 0.5505, 0.6143], ["O", 0.2364, 0.062, 0.5898]]}, "structure_after_r2scan": {"lattice_angstrom": [[11.106, 0.0, 0.0], [0.0, 11.106, 0.0], [0.0, 0.0, 31.008]], "sites_fractional": [["Si", 0.0376, 0.0141, 0.4525], ["Ge", 0.2385, 0.2302, 0.4466], ["Si", 0.983, 0.4877, 0.4469], ["Ge", 0.2656, 0.773, 0.4524], ["Si", 0.4801, 0.9765, 0.4504], ["Ge", 0.7844, 0.2727, 0.4451], ["Si", 0.5275, 0.5204, 0.4513], ["Ge", 0.74, 0.7278, 0.4393], ["Si", 0.1228, 0.375, 0.4053], ["Ge", 0.3823, 0.1183, 0.4036], ["Si", 0.1256, 0.8745, 0.4041], ["Ge", 0.3826, 0.6262, 0.4079], ["Si", 0.6235, 0.3753, 0.4059], ["Ge", 0.8923, 0.1192, 0.4058], ["Si", 0.6172, 0.8752, 0.404], ["Ge", 0.8787, 0.6126, 0.3969], ["Si", 0.0057, 0.2498, 0.3586], ["Ge", 0.2479, 0.9998, 0.3579], ["Si", 0.004, 0.75, 0.3582], ["Ge", 0.2497, 0.502, 0.3608], ["Si", 0.5033, 0.2488, 0.3596], ["Ge", 0.7492, 0.0014, 0.3604], ["Si", 0.5008, 0.749, 0.3587], ["Ge", 0.7408, 0.4942, 0.3559], ["Si", 0.1223, 0.125, 0.3134], ["Ge", 0.3778, 0.375, 0.3134], ["Si", 0.1223, 0.625, 0.3134], ["Ge", 0.3778, 0.875, 0.3134], ["Si", 0.6223, 0.125, 0.3134], ["Ge", 0.8778, 0.375, 0.3134], ["Si", 0.6223, 0.625, 0.3134], ["Ge", 0.8778, 0.875, 0.3134], ["Si", 0.0027, 0.0, 0.2686], ["Ge", 0.2472, 0.25, 0.2686], ["Si", 0.0027, 0.5, 0.2686], ["Ge", 0.2472, 0.75, 0.2686], ["Si", 0.5027, 0.0, 0.2686], ["Ge", 0.7472, 0.25, 0.2686], ["Si", 0.5027, 0.5, 0.2686], ["Ge", 0.7472, 0.75, 0.2686], ["Si", 0.1223, 0.375, 0.2239], ["Ge", 0.3778, 0.125, 0.2239], ["Si", 0.1223, 0.875, 0.2239], ["Ge", 0.3778, 0.625, 0.2239], ["Si", 0.6223, 0.375, 0.2239], ["Ge", 0.8778, 0.125, 0.2239], ["Si", 0.6223, 0.875, 0.2239], ["Ge", 0.8778, 0.625, 0.2239], ["Si", 0.0027, 0.25, 0.1791], ["Ge", 0.2472, 0.0, 0.1791], ["Si", 0.0027, 0.75, 0.1791], ["Ge", 0.2472, 0.5, 0.1791], ["Si", 0.5027, 0.25, 0.1791], ["Ge", 0.7472, 0.0, 0.1791], ["Si", 0.5027, 0.75, 0.1791], ["Ge", 0.7472, 0.5, 0.1791], ["Si", 0.1223, 0.125, 0.1343], ["Ge", 0.3778, 0.375, 0.1343], ["Si", 0.1223, 0.625, 0.1343], ["Ge", 0.3778, 0.875, 0.1343], ["Si", 0.6223, 0.125, 0.1343], ["Ge", 0.8778, 0.375, 0.1343], ["Si", 0.6223, 0.625, 0.1343], ["Ge", 0.8778, 0.875, 0.1343], ["Si", 0.0037, 0.0016, 0.0888], ["Ge", 0.2407, 0.253, 0.0888], ["Si", 0.0078, 0.4998, 0.0897], ["Ge", 0.2422, 0.75, 0.0892], ["Si", 0.5004, 0.0046, 0.0872], ["Ge", 0.7487, 0.2463, 0.0887], ["Si", 0.5025, 0.5035, 0.0895], ["Ge", 0.74, 0.7531, 0.089], ["Si", 0.1227, 0.3794, 0.0403], ["Ge", 0.3712, 0.1345, 0.0434], ["Si", 0.114, 0.8699, 0.0426], ["Ge", 0.3782, 0.6312, 0.0452], ["Si", 0.6218, 0.3756, 0.0456], ["Ge", 0.8868, 0.1291, 0.0425], ["Si", 0.6135, 0.874, 0.0401], ["Ge", 0.8809, 0.6275, 0.0495], ["Si", 0.9761, 0.283, 0.9962], ["Ge", 0.2574, 0.9846, 0.0015], ["Si", 0.971, 0.7584, 0.9994], ["Ge", 0.2724, 0.4954, 0.996], ["Si", 0.4803, 0.2781, 0.0009], ["Ge", 0.7729, 0.978, 0.0018], ["Si", 0.4632, 0.7737, 0.9961], ["Ge", 0.7701, 0.4904, 0.0048], ["O", 0.6842, 0.9179, 0.7241], ["Sc", 0.802, 0.7828, 0.7105], ["Ti", 0.6873, 0.8675, 0.6036], ["Ti", 0.2928, 0.1828, 0.6194], ["O", 0.5141, 0.5734, 0.8827], ["O", 0.9854, 0.2435, 0.8135], ["O", 0.8825, 0.2136, 0.6626], ["Sc", 0.5652, 0.0101, 0.6834], ["Sc", 0.8317, 0.1032, 0.6126], ["O", 0.8201, 0.7861, 0.6309], ["O", 0.6039, 0.9814, 0.798], ["O", 0.2073, 0.2284, 0.7771], ["O", 0.8992, 0.6399, 0.5573], ["O", 0.2997, 0.3216, 0.5825], ["Sc", 0.8279, 0.7065, 0.9163], ["Ti", 0.1907, 0.65, 0.6597], ["Sc", 0.6402, 0.1252, 0.534], ["O", 0.9744, 0.0208, 0.8989], ["O", 0.0362, 0.2301, 0.9527], ["Sc", 0.2358, 0.3489, 0.7181], ["O", 0.4455, 0.127, 0.7194], ["O", 0.524, 0.2659, 0.5485], ["Ti", 0.0958, 0.1123, 0.9166], ["O", 0.9554, 0.1609, 0.5623], ["O", 0.1748, 0.2226, 0.6567], ["O", 0.6429, 0.6582, 0.6914], ["O", 0.8152, 0.7522, 0.489], ["O", 0.0468, 0.3415, 0.718], ["Ti", 0.3101, 0.1991, 0.8328], ["Sc", 0.1155, 0.6298, 0.9043], ["O", 0.6159, 0.0177, 0.8851], ["Ti", 0.7616, 0.9972, 0.7741], ["O", 0.1545, 0.0098, 0.7291], ["Sc", 0.3276, 0.9974, 0.7428], ["O", 0.7964, 0.3938, 0.8373], ["Ti", 0.9829, 0.825, 0.6326], ["Sc", 0.5445, 0.5173, 0.9412], ["O", 0.403, 0.6261, 0.7484], ["O", 0.6097, 0.4018, 0.6685], ["O", 0.1325, 0.1193, 0.4676], ["O", 0.4213, 0.3593, 0.7434], ["O", 0.7227, 0.9816, 0.563], ["O", 0.3116, 0.3625, 0.8336], ["O", 0.9707, 0.4048, 0.5894], ["Sc", 0.9162, 0.5415, 0.8405], ["O", 0.1966, 0.7476, 0.5043], ["O", 0.9736, 0.8354, 0.6912], ["Sc", 0.0619, 0.0189, 0.5605], ["O", 0.8946, 0.3829, 0.4695], ["O", 0.2189, 0.4825, 0.7655], ["O", 0.0596, 0.8208, 0.5672], ["Ti", 0.9139, 0.5479, 0.608], ["Ti", 0.5038, 0.0017, 0.8416], ["Sc", 0.6373, 0.3915, 0.5943], ["Sc", 0.5947, 0.1975, 0.9043], ["O", 0.1954, 0.4783, 0.6655], ["O", 0.32, 0.6307, 0.8267], ["Ti", 0.6487, 0.4804, 0.8567], ["O", 0.8721, 0.3791, 0.983], ["O", 0.8685, 0.8485, 0.7726], ["Sc", 0.0221, 0.324, 0.6513], ["O", 0.167, 0.6952, 0.7136], ["O", 0.0036, 0.9435, 0.4967], ["O", 0.6529, 0.1781, 0.6963], ["Sc", 0.4719, 0.7175, 0.7021], ["O", 0.6118, 0.3799, 0.9042], ["O", 0.6344, 0.7265, 0.5669], ["O", 0.3681, 0.8784, 0.9838], ["O", 0.034, 0.6507, 0.632], ["O", 0.6381, 0.6134, 0.4662], ["O", 0.8931, 0.0822, 0.7393], ["Ti", 0.4024, 0.358, 0.5337], ["O", 0.4819, 0.4914, 0.5838], ["O", 0.1955, 0.029, 0.9514], ["O", 0.381, 0.6379, 0.6527], ["O", 0.4101, 0.8951, 0.6948], ["O", 0.3829, 0.3129, 0.6628], ["O", 0.8369, 0.0209, 0.8282], ["Sc", 0.7351, 0.6219, 0.5305], ["O", 0.3081, 0.2814, 0.4946], ["O", 0.7558, 0.0476, 0.9516], ["O", 0.069, 0.4826, 0.8662], ["O", 0.3766, 0.8838, 0.4668], ["Sc", 0.1253, 0.3843, 0.8133], ["O", 0.411, 0.4008, 0.9801], ["O", 0.3414, 0.036, 0.8089], ["Ti", 0.5006, 0.2783, 0.7029], ["O", 0.8445, 0.6092, 0.7234], ["O", 0.9727, 0.9823, 0.616], ["O", 0.4628, 0.4757, 0.4946], ["Sc", 0.8645, 0.31, 0.5421], ["O", 0.5815, 0.4686, 0.8058], ["Sc", 0.0603, 0.1138, 0.7723], ["Sc", 0.9398, 0.8613, 0.8344], ["Sc", 0.3404, 0.4595, 0.625], ["Sc", 0.2413, 0.8738, 0.8309], ["O", 0.2436, 0.5578, 0.9454], ["Sc", 0.0821, 0.848, 0.7456], ["Ti", 0.8, 0.2113, 0.7165], ["O", 0.2803, 0.8331, 0.7694], ["O", 0.2517, 0.599, 0.5851], ["Ti", 0.2172, 0.746, 0.567], ["O", 0.7065, 0.9971, 0.6425], ["O", 0.758, 0.2114, 0.4969], ["O", 0.9147, 0.4732, 0.6663], ["O", 0.9852, 0.488, 0.7851], ["O", 0.5328, 0.1967, 0.9635], ["O", 0.9644, 0.7007, 0.8719], ["O", 0.5339, 0.8401, 0.6295], ["Sc", 0.9903, 0.7444, 0.5112], ["O", 0.1905, 0.1652, 0.8708], ["O", 0.7154, 0.574, 0.9594], ["Ti", 0.7932, 0.019, 0.8944], ["O", 0.1004, 0.7279, 0.7977], ["O", 0.4242, 0.0831, 0.6338], ["O", 0.7991, 0.8556, 0.8853], ["O", 0.7714, 0.1893, 0.881], ["O", 0.3659, 0.8137, 0.5709], ["O", 0.4862, 0.6991, 0.952], ["O", 0.5453, 0.0442, 0.4891], ["O", 0.7365, 0.185, 0.7793], ["Ti", 0.9321, 0.4665, 0.7306], ["Sc", 0.4773, 0.6833, 0.5937], ["O", 0.0283, 0.585, 0.4809], ["O", 0.4229, 0.8616, 0.857], ["Ti", 0.7261, 0.5158, 0.6808], ["O", 0.7912, 0.3788, 0.7282], ["O", 0.4628, 0.1706, 0.8582], ["O", 0.7574, 0.6026, 0.8694], ["O", 0.7348, 0.2365, 0.5836], ["O", 0.7349, 0.4465, 0.5431], ["Ti", 0.8253, 0.234, 0.8265], ["Sc", 0.4101, 0.4826, 0.794], ["Ti", 0.2408, 0.6565, 0.775], ["O", 0.8603, 0.846, 0.9826], ["Sc", 0.3911, 0.7078, 0.8863], ["O", 0.2003, 0.8075, 0.6316], ["O", 0.2176, 0.7666, 0.8862], ["O", 0.998, 0.6817, 0.9558], ["Sc", 0.3526, 0.9184, 0.6272], ["O", 0.0813, 0.9599, 0.8097], ["O", 0.7439, 0.5354, 0.6208], ["O", 0.2249, 0.052, 0.5907]]}, "definitions": "The barrier for holes is the channel's valence edge less the insulator's, and that for electrons is the insulator's conduction edge less the channel's. By our own rule, the glass's valence edge passes over one filled level for every 20 anions, which in oxides usually puts it 0.2 to 0.7 eV under the highest, and with nitrogen can put it further. Its conduction edge passes over up to as many empty levels that are spread over fewer than ten atoms.", "run_times": ["r²SCAN and HSE06 on the channel's crystal in our DFT code (8 atoms): 40 s on 16 vCPUs (AMD EPYC).", "melt, quench and vibrations of the glass with PET-MAD, 6 runs (108 atoms): 1,281 to 2,616 s each on 4 vCPUs (AMD EPYC, Intel Xeon).", "r²SCAN relaxation of the glass in our DFT code, 6 runs (108 atoms): 129 to 663 s each on 16 vCPUs (AMD EPYC, Intel Xeon).", "levels of the glass in our DFT code, once with HSE06 and twice with dielectric-dependent PBE0, 6 runs (108 atoms): 391 to 522 s each on 16 vCPUs (AMD EPYC, Intel Xeon).", "melt and quench of the insulator on the channel with PET-MAD, 10 runs (231 atoms): 591 to 1,131 s each on 16 vCPUs (AMD EPYC, Intel Xeon).", "r²SCAN relaxation of the stack in our DFT code, 10 runs (231 atoms): 208 to 783 s each on 16 vCPUs (AMD EPYC, Intel Xeon)."]}